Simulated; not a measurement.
{"formula": "Ca3ScRh8", "space_group": "R3m", "property": "plasma frequency and Fermi velocity", "method": {"name": "r²SCAN", "program": "The DFT code and BoltzTraP2 26.3.1", "known_error": "In our tests on 28 metals, its plasma frequencies missed the measured ones by 13% in the median and were mostly too high, most of all in the magnets Fe and FeSn, at 1.7 and 2.6 times the measured."}, "notes": ["BoltzTraP2 interpolated the bands from 1943 irreducible k-points. The sums over the Fermi surface are at 300 K, without spin–orbit coupling. The plasma frequency is Drude's, unscreened. All electrons are taken to have one mean free path λ, which isn't calculated. Correlations that make electrons heavier are left out."], "structure": {"cell": {"a": 5.27, "c": 25.756}, "sites": [["Ca", "3a", 0, 0, 0], ["Ca", "3a", 0, 0, 0.1248], ["Ca", "3a", 0, 0, 0.4993], ["Sc", "3a", 0, 0, 0.6251], ["Rh", "3a", 0, 0, 0.3119], ["Rh", "3a", 0, 0, 0.8119], ["Rh", "9b", 0.1656, 0.8344, 0.8972], ["Rh", "9b", 0.168, 0.832, 0.3934]], "relaxed_in": "r²SCAN", "starting_structure": "a calculated one from the Alexandria database"}, "values": {"plasma_frequency_eV": 4.43, "rms_fermi_velocity_1e5_m_per_s": 3.73, "resistivity_times_mean_free_path_1e-16_ohm_m2": 10.4, "lowest_plasma_frequency_eV": 4.26, "highest_plasma_frequency_eV": 4.51, "resistivity_times_mean_free_path_along_best_axis_1e-16_ohm_m2": 10.0, "resistivity_times_mean_free_path_along_worst_axis_1e-16_ohm_m2": 11.2}, "ground_state": {"method": "r²SCAN", "program": "dft", "energy_above_hull_meV_per_atom": 22, "magnetic_order": "none"}, "notes_on_the_results": {"notes": ["The plasma frequency is 4.51 eV in the ab plane and 4.26 along c, with a root mean square of 4.43. On their own k-mesh, these sums have 0.93 states per eV and atom at the Fermi level.", "The resistivity times λ is 10.0 × 10⁻¹⁶ Ω m² in the ab plane and 11.2 along c, with a harmonic mean of 10.4."]}, "run_times": {"this_property": ["r²SCAN single point with band energies (12 atoms, 256 k-points, bands at 48 k-points): 42 s on 4 vCPUs (AMD EPYC).", "r²SCAN single point with band energies, 10 runs (12 atoms, 256 k-points): from 22 s (bands at 132 k-points) to 53 s (bands at 647 k-points) on 16 vCPUs, summing to 5.6 min.", "BoltzTraP2, band interpolation and Boltzmann transport, 5 runs (12 atoms): from 6 s (12 bands, 48 irreducible k-points) to 38 s (12 bands, 1,943 irreducible k-points) on 4 vCPUs (AMD EPYC), summing to 75 s.", "Together these used 97 vCPU-minutes."]}}